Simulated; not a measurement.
{"formula": "Fe21O23", "space_group": "P1", "property": "relaxed structure and formation energy", "method": {"name": "r²SCAN+U (U = 2.5 eV on Fe)", "program": "dft", "known_error": "On oxides and halides with a U in our tests, it missed measured formation enthalpies by 0.03 eV per atom and volumes by 1% on average. Its competing phases and elements may have used any of our builds. Put on one zero, their energies agreed within 0.13 meV per atom in nine of ten, but about one magnetic run in fifty ended in another state."}, "notes": ["A learned potential took the relaxation's first steps, and DFT finished it. No distortion of lower symmetry was looked for, except any that an order of spins or orbitals brings, so the crystal may be unstable against one.", "The hull is built from a list of measured and predicted phases of these elements, in the same method. Most of those were relaxed by a learned potential and then loosely by DFT, which in a few left the potential's cell as it was.", "The energies of the metals with a U, and of O₂, F₂ and Cl₂, each have a shift that is fitted to measured formation enthalpies.", "A label such as Fe1 counts that element's sites, in the structure's order.", "The formation energy is relative to Fe's fitted energy and O₂'s fitted energy.", "In our tests on oxides, the gap in r²SCAN with a U missed measured ones by 0.5 eV on average, and was about as often too wide as too narrow.", "r²SCAN+U can choose the wrong magnetic order, or give one to a crystal that really has none."], "caution": "Some of these results are doubtful; see the notes after them.", "structure": {"cell": {"a": 6.864, "b": 8.032, "c": 9.658, "alpha": 82.28, "beta": 73.12, "gamma": 64.49}, "sites": [["Fe", "1a", 0, 0, 0], ["Fe", "1a", 0.0155, 0.4384, 0.3542], ["Fe", "1a", 0.0649, 0.8788, 0.7088], ["Fe", "1a", 0.1023, 0.313, 0.0538], ["Fe", "1a", 0.1659, 0.7366, 0.4001], ["Fe", "1a", 0.2531, 0.614, 0.0988], ["Fe", "1a", 0.2871, 0.0572, 0.4436], ["Fe", "1a", 0.3349, 0.4763, 0.7893], ["Fe", "1a", 0.3858, 0.9031, 0.1414], ["Fe", "1a", 0.4134, 0.3567, 0.4825], ["Fe", "1a", 0.4573, 0.8024, 0.8232], ["Fe", "1a", 0.5124, 0.2205, 0.1805], ["Fe", "1a", 0.5509, 0.6487, 0.521], ["Fe", "1a", 0.5763, 0.0978, 0.8763], ["Fe", "1a", 0.6688, 0.9648, 0.578], ["Fe", "1a", 0.7313, 0.3953, 0.9245], ["Fe", "1a", 0.7691, 0.8174, 0.2716], ["Fe", "1a", 0.8183, 0.2624, 0.6243], ["Fe", "1a", 0.8396, 0.7085, 0.9725], ["Fe", "1a", 0.8886, 0.1375, 0.3132], ["Fe", "1a", 0.9445, 0.5591, 0.6688], ["O", "1a", 0.0172, 0.4527, 0.8796], ["O", "1a", 0.085, 0.8549, 0.2008], ["O", "1a", 0.1092, 0.2974, 0.5459], ["O", "1a", 0.1572, 0.7469, 0.9077], ["O", "1a", 0.2003, 0.1783, 0.2454], ["O", "1a", 0.2334, 0.6046, 0.6063], ["O", "1a", 0.2999, 0.0546, 0.9607], ["O", "1a", 0.3192, 0.4707, 0.289], ["O", "1a", 0.3741, 0.8965, 0.6298], ["O", "1a", 0.3991, 0.3654, 0.9892], ["O", "1a", 0.4297, 0.8124, 0.343], ["O", "1a", 0.5364, 0.2215, 0.6631], ["O", "1a", 0.5328, 0.6556, 0.0098], ["O", "1a", 0.5761, 0.0904, 0.3814], ["O", "1a", 0.6566, 0.5164, 0.7178], ["O", "1a", 0.6848, 0.9564, 0.0852], ["O", "1a", 0.7312, 0.3934, 0.4371], ["O", "1a", 0.775, 0.8331, 0.7667], ["O", "1a", 0.8426, 0.2391, 0.1129], ["O", "1a", 0.8566, 0.7159, 0.4622], ["O", "1a", 0.8591, 0.146, 0.8178], ["O", "1a", 0.9768, 0.5602, 0.1512], ["O", "1a", 0.9888, 0.02, 0.5041]], "relaxed_in": "r²SCAN+U (U = 2.5 eV on Fe)", "before_relaxation": {"source": "a calculated one from the Materials Project", "space_group": "P1", "cell": {"a": 6.898, "b": 8.118, "c": 9.754, "alpha": 83.09, "beta": 73.56, "gamma": 64.98}, "sites": [["Fe", "1a", 0, 0, 0], ["Fe", "1a", 0.0204, 0.4362, 0.3547], ["Fe", "1a", 0.0828, 0.8725, 0.7106], ["Fe", "1a", 0.117, 0.3027, 0.0479], ["Fe", "1a", 0.1723, 0.7304, 0.4018], ["Fe", "1a", 0.2663, 0.6018, 0.1046], ["Fe", "1a", 0.299, 0.046, 0.455], ["Fe", "1a", 0.3374, 0.4705, 0.7912], ["Fe", "1a", 0.3906, 0.9034, 0.1474], ["Fe", "1a", 0.4275, 0.3492, 0.4888], ["Fe", "1a", 0.4671, 0.7909, 0.8324], ["Fe", "1a", 0.5216, 0.2189, 0.1862], ["Fe", "1a", 0.5596, 0.6446, 0.5279], ["Fe", "1a", 0.5855, 0.0899, 0.8809], ["Fe", "1a", 0.6793, 0.9575, 0.5802], ["Fe", "1a", 0.7363, 0.3912, 0.9268], ["Fe", "1a", 0.7746, 0.8187, 0.2717], ["Fe", "1a", 0.8254, 0.2594, 0.6253], ["Fe", "1a", 0.8515, 0.6952, 0.9774], ["Fe", "1a", 0.8987, 0.1388, 0.312], ["Fe", "1a", 0.9577, 0.5559, 0.6666], ["O", "1a", 0.031, 0.4388, 0.8756], ["O", "1a", 0.0818, 0.852, 0.2022], ["O", "1a", 0.1155, 0.3009, 0.5435], ["O", "1a", 0.1768, 0.7296, 0.9062], ["O", "1a", 0.2122, 0.1675, 0.2514], ["O", "1a", 0.2508, 0.6072, 0.5987], ["O", "1a", 0.2995, 0.0468, 0.9632], ["O", "1a", 0.329, 0.4762, 0.2921], ["O", "1a", 0.38, 0.908, 0.6332], ["O", "1a", 0.4069, 0.3567, 0.9979], ["O", "1a", 0.4564, 0.8083, 0.3497], ["O", "1a", 0.5396, 0.2224, 0.68], ["O", "1a", 0.5402, 0.6525, 0.0242], ["O", "1a", 0.5847, 0.0877, 0.3864], ["O", "1a", 0.6547, 0.5132, 0.7218], ["O", "1a", 0.6874, 0.9629, 0.0782], ["O", "1a", 0.7352, 0.374, 0.4445], ["O", "1a", 0.7814, 0.8207, 0.7721], ["O", "1a", 0.8453, 0.2463, 0.1156], ["O", "1a", 0.8594, 0.7015, 0.4709], ["O", "1a", 0.8785, 0.1374, 0.8171], ["O", "1a", 0.9815, 0.5557, 0.1547], ["O", "1a", 0.9989, 0.0075, 0.5095]]}}, "values": {"formation_energy_eV_per_atom": -1.467, "energy_above_hull_meV_per_atom": 42, "band_gap_eV": 1.21, "density_g_per_cm3": 5.56, "volume_Å3_per_atom": 10.45, "magnetic_order": "antiferromagnetic", "kind_of_order_is_decided_in_this_method": true, "net_moment_μB_per_formula_unit": 0.0, "dimensions_of_bonding": 3, "is_polar": true, "nearest_neighbours_Å": {"Fe–O": 1.98}, "neighbours": {"Fe1, Fe2 and Fe16": "6 O at 2.03 to 2.29 Å [FeO₆ octahedron, uneven bonds, angles 83 to 103°]", "Fe3, Fe12, Fe13, Fe17, Fe20 and Fe21": "6 O at 2.02 to 2.31 Å [FeO₆ octahedron, uneven bonds, angles 81 to 103°]", "Fe4, Fe6, Fe7 and Fe18": "6 O at 1.98 to 2.16 Å [FeO₆ octahedron, angles 81 to 104°]", "Fe5 and Fe11": "6 O at 2.06 to 2.30 Å and 4 Fe at 2.87 to 3.01 Å [FeO₆ octahedron, uneven bonds, angles 81 to 105°]", "Fe8 and Fe15": "6 O at 2.04 to 2.32 Å and 1 Fe at 2.87 to 2.91 Å [FeO₆ octahedron, uneven bonds, angles 82 to 103°]", "Fe9": "6 O at 2.05 to 2.22 Å and 5 Fe at 2.89 to 3.07 Å [FeO₆ octahedron, angles 83 to 106°]", "Fe10 and Fe14": "6 O at 1.99 to 2.33 Å and 9 Fe at 2.91 to 3.10 Å [FeO₆ octahedron, uneven bonds, angles 78 to 103°]", "Fe19": "6 O at 2.05 to 2.24 Å and 7 Fe at 2.89 to 3.06 Å [FeO₆ octahedron, angles 82 to 103°]", "O1, O3, O7, O8, O9, O12, O13, O17, O19, O21 and O22": "5 Fe at 1.98 to 2.24 Å", "O2, O4, O5, O6, O10, O14, O15, O16 and O18": "6 Fe at 1.99 to 2.33 Å", "O11": "5 Fe at 2.02 to 2.25 Å", "O20 and O23": "6 Fe at 2.06 to 2.32 Å"}, "lowest_mixture_of_other_formulas": [{"formula": "Fe3O4", "space_group": "Imma", "share_of_atoms": 0.915, "formation_energy_eV_per_atom": -1.65, "structure_is_from": "the Materials Project"}, {"formula": "Fe", "share_of_atoms": 0.085}], "energy_above_that_mixture_meV_per_atom": 42}, "notes_on_the_results": {"notes": ["Through its 6 O, each Fe shares edges with 10 to 11 Fe, and corners with 4 to 6 Fe (Fe–O–Fe 164 to 179°).", "No other structure of this formula was found to lie lower.", "The lowest calculated mixture of competing phases rests on the fitted energy of Fe, with which that metal's compounds are usually off by 0.1 eV for each of its atoms, and seldom by over 0.3. Alloys and other metal-rich compounds of Fe are left out in r²SCAN+U, and one of them might lower the mixture.", "Occupations of the d shells' natural orbitals, out of 1 for each spin, with U = 2.5 eV on Fe: Fe1, majority 1.00 × 2, 0.99 × 3 and minority 0.98, 0.15, 0.08, 0.05, 0.04; Fe2, majority 1.00 × 3, 0.99 × 2 and minority 0.94, 0.15, 0.10, 0.04 × 2; Fe3, majority 1.00 × 3, 0.99 × 2 and minority 0.96, 0.15, 0.09, 0.05, 0.04; Fe4, majority 1.00 × 3, 0.99 × 2 and minority 0.28, 0.26, 0.10 × 2, 0.09. Other sites are left out.", "The electrons with a U may settle in several states, and this is the lowest that a search found in this cell.", "Whether the band gap is direct is left open, since the calculated cell, of 88 atoms, is nearly 46 copies of a smaller one, whose bands it folds together."]}, "run_times": {"relaxation_and_ground_state": ["The learned potential PET-OMat, first guess at the structure, which DFT may not use (44 atoms): 10 s on 4 vCPUs (Intel Xeon).", "r²SCAN+U single point, 5 runs (spin-polarised): from 39 s (88 atoms, 9 k-points, light settings) to 15 min (44 atoms, 144 k-points) on 16 vCPUs, summing to 26 min.", "r²SCAN+U single point (88 atoms, 9 k-points, spin-polarised, light settings): 6.4 min on 4 vCPUs (AMD EPYC).", "r²SCAN+U search for the lowest filling of the orbitals, with its SCF unconverged (44 atoms, 8 k-points, spin-polarised, light settings): 20 min on 4 vCPUs (Intel Xeon Platinum 8488C).", "r²SCAN+U relaxation, 2 runs (spin-polarised): 8.1 min (44 atoms, 48 k-points, 11 steps) and 20 min (88 atoms, 12 k-points, 9 steps) on 16 vCPUs.", "r²SCAN+U relaxation (88 atoms, 50 k-points, spin-polarised, 2 steps): 3.7 min on 32 vCPUs (AMD EPYC).", "r²SCAN+U single point, 59 runs (light settings): from 40 s (44 atoms, 48 k-points) to 3.9 min (88 atoms, 32 k-points, spin-polarised) on 16 vCPUs (AMD EPYC), summing to 2.2 h.", "r²SCAN+U search for the lowest filling of the orbitals (88 atoms, 6 k-points, spin-polarised, light settings): 5.8 min on 16 vCPUs (AMD EPYC).", "r²SCAN+U single point with band energies, 2 runs (88 atoms, 50 k-points, spin-polarised): 17 s (bands at 44 k-points) and 18 s (bands at 56 k-points) on one H100 GPU.", "Together these used 55 vCPU-hours and 35 s of an H100."]}}